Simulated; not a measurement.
{"formula": "Hf3SnO8", "space_group": "P2", "property": "point defect", "of": {"defect": "interstitial Sn"}, "method": {"name": "HSE06 supercell at one k-point, with the atoms held where r²SCAN left them after a search in PBEsol, and corrected for its size", "program": "VASP 6.6.1, with our DFT code for the band gap and the permittivities, and pydefect 0.10.1 for the correction", "known_error": "This sort of defect wasn't checked systematically, but donors' levels deeper than 0.1 eV were 0.3 eV from measured ones on average, and anion vacancies' 0.5 eV."}, "notes": ["Charges from +4 to 0 were calculated, in a supercell of 96 atoms whose images lie 11.3 Å apart. There, at one mean-value k-point, away from Γ, VASP relaxed 19 defect structures with PBEsol, and then, with r²SCAN, the best at each charge that the defect held. A relaxation stops, often at its first step in the second functional, once it is predicted to gain under 4 meV more in the first or 8 meV in the second, and that gain is counted. One that runs out of steps may have up to 50 meV left. The size correction (after Kumagai and Oba) uses a static permittivity of 17 to 21 by axis.", "Only its likeliest places were calculated, so a lower one may have been missed. Only the nearest neighbours are listed, so longer bonds may be left out.", "The remaining notes are on the crystal's structure and ground state.", "The gap in r²SCAN is typically 20 to 30% too narrow, by our tests."], "caution": "Some of these results are doubtful; see the notes after them.", "structure": {"cell": {"a": 4.882, "b": 5.728, "c": 5.217, "beta": 90.51}, "sites": [["Hf", "1a", 0, 0, 0], ["Hf", "1b", 0, 0.6424, 0.5], ["Hf", "1c", 0.5, 0.4998, 0], ["Sn", "1d", 0.5, 0.1474, 0.5], ["O", "2e", 0.2208, 0.7115, 0.83], ["O", "2e", 0.231, 0.9239, 0.329], ["O", "2e", 0.2729, 0.4225, 0.3251], ["O", "2e", 0.2752, 0.2105, 0.8249]], "relaxed_in": "r²SCAN", "starting_structure": "a calculated one from the Materials Project"}, "values": {"host_band_gap_eV": 5.51, "stable_charges": [4, 2, 0], "further_charges_may_be_stable": true, "transition_levels": [{"charges": "+4/+2", "above_valence_band_eV": 3.32, "below_conduction_band_eV": 2.18}, {"charges": "+2/0", "above_valence_band_eV": 4.2, "below_conduction_band_eV": 1.31}]}, "ground_state": {"method": "r²SCAN", "program": "our DFT code", "energy_above_hull_meV_per_atom": 34, "magnetic_order": "none"}, "notes_on_the_results": {"notes": ["VASP then ran HSE06 on five of the defect's structures and on the perfect cell, with the atoms held. Those are the states that were stable in r²SCAN or might become so, and the hybrid hasn't tested any other charge. The valence-band top is the perfect cell's highest level, moved by r²SCAN's step from its k-point to the true top, and the gap of 5.5 eV is HSE06's by our DFT code. These values leave out spin–orbit coupling, which hardly changes the ground state's gap.", "As the Fermi level rises through the gap, the defect's charge goes from +4 to +2, then 0. (+4/+2) lies 3.32 eV above the valence-band top and 2.18 eV below the conduction-band bottom. It takes more than one electron at once (negative U), and there the charge +3 lies 0.52 eV higher. (+2/0) lies 4.20 eV above the valence-band top and 1.31 eV below the conduction-band bottom. It takes more than one electron at once (negative U), and there the charge +1 lies 0.37 eV higher. No negative state was found to be stable in the gap.", "Counting from the valence-band top, the study from r²SCAN's energies, in the same gap, has (+4/+2) at 3.32 eV; (+2/0) at 4.18 eV.", "At a charge of +2, it has 6 O at 2.08 to 2.21 Å. At a charge of 0, it has 4 O at 2.13 to 2.36 Å. At a charge of +4, it has 6 O at 2.01 to 2.05 Å.", "No run was made at a negative charge, since the search stops where PBEsol shows no level of the defect's own for more electrons, so such a state isn't ruled out.", "HSE06 often makes so wide a gap too narrow, by a few tenths of an eV or, in the widest, by over 2 eV, so levels may lie further from one edge or both than is given, and one just inside the true gap may be missed."]}, "run_times": {"this_property": ["Our DFT code, r²SCAN single point (12 atoms, 72 k-points): 16 s on 4 vCPUs (Intel Xeon Platinum 8488C).", "Our DFT code, HSE06 single point with band energies (12 atoms, 36 k-points, bands at 2 k-points): 48 s on 16 vCPUs (AMD EPYC).", "Our DFT code, r²SCAN single point with band energies (12 atoms, 128 k-points, bands at 4 k-points): 18 s on 4 vCPUs (Intel Xeon 6975P-C).", "Our DFT code, r²SCAN DFPT Γ-point phonons, permittivity and Born charges with their ground state (12 atoms, 72 k-points, further k-points of its own for the field's response): 28 s on 16 vCPUs (AMD EPYC).", "pydefect, finite-size charge corrections, 22 runs: 2 to 4 s each on 4 vCPUs, summing to 50 s.", "Its runs, timed or not, include those on the perfect crystal, and the semilocal search for the defect's structures."]}}